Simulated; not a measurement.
{"formula": "CoSn3", "space_group": "P2_1/m", "property": "plasma frequency and Fermi velocity", "method": {"name": "r²SCAN", "program": "The DFT code and BoltzTraP2 26.3.1", "known_error": "In our tests on 28 metals, its plasma frequencies missed the measured ones by 13% in the median and were mostly too high, most of all in the magnets Fe and FeSn, at 1.7 and 2.6 times the measured."}, "notes": ["BoltzTraP2 interpolated the bands from 6765 irreducible k-points. The sums over the Fermi surface are at 300 K, without spin–orbit coupling. The plasma frequency is Drude's, unscreened. All electrons are taken to have one mean free path λ, which isn't calculated. Correlations that make electrons heavier are left out.", "These are the figures of the magnetic order that is given, and can change much with that order.", "The remaining notes are on the crystal's structure and ground state.", "r²SCAN puts the magnetic metals Cr, Fe and Co too low in energy beside many of their compounds, so one that has been made can seem unstable, most of all where that element is among its competing phases. r²SCAN puts grey tin, the reference for Sn, about 0.1 eV per atom too far below white tin, the metal (against the real difference in Mehl et al., arXiv:2010.07168). So a metal's formation energy can be about 0.1 eV too high for each Sn atom, as our fit to measured intermetallics also finds, with a wide scatter. That changes its energy above the hull only where elemental Sn is a competing phase.", "r²SCAN can give a metal moments that are too large, or that the real one lacks, and can choose the wrong order."], "structure": {"cell": {"a": 5.253, "b": 4.52, "c": 7.422, "beta": 91.69}, "sites": [["Co", "2e", 0.151, 0.25, 0.0954], ["Sn", "2e", 0.3409, 0.25, 0.4365], ["Sn", "2e", 0.6573, 0.25, 0.0824], ["Sn", "2e", 0.9912, 0.25, 0.7415]], "relaxed_in": "r²SCAN", "starting_structure": "a calculated one from the Alexandria database"}, "values": {"plasma_frequency_eV": 3.81, "rms_fermi_velocity_1e5_m_per_s": 5.94, "resistivity_times_mean_free_path_1e-16_ohm_m2": 25.0, "lowest_plasma_frequency_eV": 3.18, "highest_plasma_frequency_eV": 4.19, "resistivity_times_mean_free_path_along_best_axis_1e-16_ohm_m2": 22.2, "resistivity_times_mean_free_path_along_worst_axis_1e-16_ohm_m2": 33.3, "spin_polarisation_of_current_percent": 85}, "ground_state": {"method": "r²SCAN", "program": "dft", "energy_above_hull_meV_per_atom": 139, "magnetic_order": "ferromagnetic"}, "notes_on_the_results": {"notes": ["The plasma frequency is 4.19 eV at 20° from the normal to the bc plane, 3.97 along b and 3.18 at 20° from c, with a root mean square of 3.81.", "The resistivity times λ is 22.2 × 10⁻¹⁶ Ω m² at 21° from the normal to the bc plane, 22.3 along b and 33.3 at 14° from [10−1], with a harmonic mean of 25.0.", "The mean plasma frequency is 3.66 eV for the majority spin and 1.06 eV for the minority spin, which add in squares. In these sums the two spins have 0.19 and 0.16 states per eV and atom, with root-mean-square velocities of 7.70 and 2.46 × 10⁵ m/s. With one relaxation time, the current's spin polarisation is 85%, in favour of the majority spin.", "The remaining notes are on the crystal's structure and ground state.", "Another structure of this formula, one from the Materials Project in space group I4_1/acd, lies 48 meV per atom below the crystal."]}, "run_times": {"this_property": ["r²SCAN single point with band energies, 17 runs (8 atoms, 576 k-points, spin-polarised): from 30 s (bands at 123 k-points) to 74 s (bands at 966 k-points) on 16 vCPUs (AMD EPYC), summing to 14 min.", "BoltzTraP2, band interpolation and Boltzmann transport, 4 runs (8 atoms): from 7 s (10 bands, 123 irreducible k-points) to 35 s (11 bands, 2,408 irreducible k-points) on 4 vCPUs (Intel Xeon), summing to 68 s.", "BoltzTraP2, band interpolation and Boltzmann transport (8 atoms, 11 bands, 6,765 irreducible k-points): 3.0 min on 32 vCPUs (AMD EPYC).", "Together these used 5.5 vCPU-hours."]}}